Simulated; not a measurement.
{"formula": "La2O3", "space_group": "P-3m1", "property": "the elastic constants, and the bulk, shear and Young's moduli, in HSE06", "method": {"name": "small strains in HSE06, starting from the crystal as relaxed in HSE06", "program": "dft", "run_in": "HSE06", "as_run": ["The DFT code strained the relaxed crystal in HSE06. Its stresses are corrected for a coarse k-mesh by runs of r²SCAN."], "by_quantity": ["bulk modulus: HSE06, Hill's mean"], "in_general": "The crystal is relaxed in HSE06, with D3 dispersion if its ground state is in HSE06+D3 or has layers, chains or molecules, and strained slightly along each independent direction, in its magnetic order. Each cell's atoms are relaxed on a coarse k-mesh, and r²SCAN's change of stress on a fine one corrects for that, except in magnetic, correlated or nearly gapless insulators. The moduli are Hill's means at 0 K. The DFT code relaxes the crystal and each strained cell's atoms, and gives the stresses. Our own scripts combine them and fit the constants."}, "notes": ["The DFT code strained the relaxed crystal in HSE06. Its stresses are corrected for a coarse k-mesh by runs of r²SCAN."], "caution": "Some of these results are doubtful; see the notes after them.", "values": {"bulk_modulus_in_HSE06_in_GPa": 123, "shear_modulus_in_HSE06_in_GPa": 42, "Young's_modulus_in_HSE06_in_GPa": 112}, "structure": {"cell": {"a": 3.92, "c": 6.138}, "sites": [["La", "2d", "1/3", "2/3", 0.2474], ["O", "1a", 0, 0, 0], ["O", "2d", "1/3", "2/3", 0.6454]], "relaxed_in": "HSE06", "starting_structure": "a calculated one from the Materials Project"}, "notes_on_the_results": {"notes": ["Elastic constants in GPa (atoms relaxed under strains of about 1%, x along a and y in the plane of a and b): C₁₁ = 215, C₁₂ = 127, C₁₃ = 83.4, C₃₃ = 138, C₄₄ = 62.8, C₁₄ = 34.9.", "A polycrystal, by Hill's mean: bulk modulus 123 GPa, shear modulus 41.7 GPa, Young's modulus 112 GPa, Poisson's ratio 0.35. The crystal is so anisotropic that the mean is only a rough guide, since Reuss's and Voigt's bounds put the shear modulus between 31.1 and 52.2 GPa.", "Held at HSE06's lattice and not its own, and with its atoms relaxed, r²SCAN gives a bulk modulus of 126 GPa and a shear modulus of 44.0 GPa."]}, "run_times": {"this_calculation": ["r²SCAN relaxation in a fixed cell for the elastic constants, 5 runs (5 atoms, 288 k-points): from 8 s to 15 s (both of those: 4 steps) on 4 vCPUs, summing to 53 s.", "HSE06 relaxation in a fixed cell for the elastic constants, 4 runs (5 atoms, 48 k-points): from 6 s (3 steps) to 8 s (2 steps) on 16 vCPUs, summing to 27 s.", "r²SCAN single point for the elastic constants, 8 runs (5 atoms): from 3 s (48 k-points) to 8 s (288 k-points) on 4 vCPUs, summing to 34 s.", "Together these used 13 vCPU-minutes."]}}